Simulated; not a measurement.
{"formula": "Ni5GeS2", "space_group": "I4/mmm", "property": "band gap", "method": {"name": "HSE06, without phonons or spin–orbit coupling", "program": "dft", "known_error": "In our tests HSE06 left no gap in two magnets that are measured to have one of about 1 eV or more."}, "notes": ["The calculation keeps the crystal's symmetry, so it could miss a gap that needs orbitals or charges to order, or atoms to pair."], "caution": "The crystal's structure or ground state is in some doubt; see the notes after the results.", "values": {"band_gap_eV": 0.0, "sizes_of_the_largest_moments_within_atomic_spheres_μB": {"Ni": 0.57}}, "structure": {"cell": {"a": 3.536, "c": 17.127}, "sites": [["Ni", "2a", 0, 0, 0], ["Ni", "8g", 0, 0.5, 0.1032], ["Ge", "2b", 0, 0, 0.5], ["S", "4e", 0, 0, 0.1785]], "relaxed_in": "r²SCAN+rVV10", "starting_structure": "a guess, made by putting other elements into another crystal's structure, and relaxing or resizing it with learned potentials"}, "ground_state": {"method": "r²SCAN+rVV10", "program": "dft", "energy_above_hull_meV_per_atom": 3, "band_gap_eV": 0.0, "magnetic_order": "antiferromagnetic", "kind_of_order_is_decided_in_this_method": false}, "notes_on_the_results": {"notes": ["The remaining notes are on the crystal's structure and ground state.", "The magnetic order is undecided, since the lowest states are too close to rank with confidence. DFT often gives a metal weak moments that the real one lacks, so this one's may not be real."]}, "run_times": {"this_property": ["HSE06 single point with band energies, 2 runs (8 atoms, 144 k-points, bands at 5 k-points, spin-polarised): 60 to 73 s each on 16 vCPUs (AMD EPYC).", "PBEsol+U single point, 2 runs (8 atoms, 25 k-points, spin-polarised): 7 s each on 4 vCPUs (AMD EPYC).", "PBEsol+U search for the lowest filling of the orbitals (8 atoms, 25 k-points, spin-polarised, light settings): 45 s on 4 vCPUs (AMD EPYC).", "Together these used 39 vCPU-minutes."]}}